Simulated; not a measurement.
{"formula": "Ca2Zn3Ga4Sn", "space_group": "P-4m2", "property": "Bader charges", "method": {"name": "r²SCAN, with Bader's analysis of the density", "program": "our DFT code", "known_error": "In our tests on over 100 crystals, our DFT code's and VASP's mean charges of an element differed by 0.01 e in the median, and by about 0.3 e at most, in perchlorates, where our DFT code's match a calculation with all the electrons."}, "notes": ["Sites are numbered by element in the order of the structure's list, and are given only where an element's atoms differ by 0.05 e or more.", "A Bader charge is not an oxidation state: in a salt it's usually smaller, and in an alloy it also counts how the atoms share the space.", "Our own script averages the atoms' charges, and gives any maximum of the density on a bond between two like atoms of a non-metal or metalloid to those atoms.", "Electrons between the atoms, as in an electride, count as an atom's unless the density has a maximum there.", "The values leave out spin–orbit coupling.", "The remaining notes are on the crystal's structure and ground state.", "r²SCAN puts grey tin, the reference for Sn, about 0.1 eV per atom too far below white tin, the metal (against the real difference in Mehl et al., arXiv:2010.07168). So a metal's formation energy can be about 0.1 eV too high for each Sn atom, as our fit to measured intermetallics also finds, with a wide scatter. That changes its energy above the hull only where elemental Sn is a competing phase."], "structure": {"cell": {"a": 4.222, "c": 11.211}, "sites": [["Ca", "2g", 0, 0.5, 0.2657], ["Zn", "1a", 0, 0, 0], ["Zn", "2g", 0, 0.5, 0.631], ["Ga", "1c", 0.5, 0.5, 0.5], ["Ga", "1d", 0, 0, 0.5], ["Ga", "2g", 0, 0.5, 0.8483], ["Sn", "1b", 0.5, 0.5, 0]], "relaxed_in": "r²SCAN", "starting_structure": "a calculated one from the Alexandria database"}, "values": {"mean_charges_e": {"Ca": 1.4, "Zn": -0.29, "Ga": -0.42, "Sn": -0.24}, "charges_of_unlike_sites_e": {"Zn1": -0.08, "Zn2": -0.39, "Ga1": -0.3, "Ga2": -0.3, "Ga3": -0.54}, "mean_basin_volumes_Å3": {"Ca": 14.8, "Zn": 18.9, "Ga": 21.9, "Sn": 26.1}}, "ground_state": {"method": "r²SCAN", "program": "our DFT code", "energy_above_hull_meV_per_atom": 51, "magnetic_order": "none"}, "run_times": {"this_property": ["Our DFT code, r²SCAN single point with Bader charges (10 atoms, 432 k-points): 40 s on 4 vCPUs (AMD EPYC)."]}}